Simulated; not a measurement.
{"formula": "SrCuScSe3", "space_group": "Cmcm", "property": "large polarons", "method": {"name": "r²SCAN, by Fröhlich's model and Feynman's solution of it, from the band masses, the Born charges and the vibrations at Γ", "program": "dft", "known_error": "In our tests on six simple semiconductors and halides, the electrons' coupling lay within 20% of the value that follows from measurements in five (listed by Devreese, arXiv:cond-mat/0004497) and was half of it in CuCl (whose measured phonon we took from memory), and holes, edges of d or f bands and compounds of Pb, Bi or Po weren't tested."}, "notes": ["Spin–orbit coupling is left out. Where an edge is made of the levels of Se, other than s levels, it can change that carrier's mass severalfold, and the other values change with the mass.", "Masses are in electron masses, at the polar phonons' energy from each band edge, and α is the Fröhlich coupling. The model leaves out short-range forces, which can trap a carrier whatever its α.", "Here k is in the reciprocal vectors of the cell that is given.", "The remaining notes are on the crystal's structure and ground state.", "r²SCAN puts Cu's and Ag's filled d levels too high, so such a compound's gap is typically 0.6 to 1.1 eV too narrow, and can close."], "caution": "Some of these results are doubtful; see the notes after them.", "values": {"electron_frohlich_coupling": 1.53, "electron_polaron_binding_meV": 43, "electron_polaron_mass_m_e": 1.0, "hole_frohlich_coupling": 1.33, "hole_polaron_binding_meV": 37, "hole_polaron_mass_m_e": 0.67, "mean_longitudinal_polar_phonon_meV": 28}, "structure": {"cell": {"a": 3.987, "b": 13.438, "c": 10.186}, "sites": [["Sr", "4c", 0, 0.2484, 0.25], ["Cu", "4c", 0, 0.5296, 0.25], ["Sc", "4a", 0, 0, 0], ["Se", "4c", 0, 0.9249, 0.25], ["Se", "8f", 0, 0.366, 0.5573]], "relaxed_in": "r²SCAN", "starting_structure": "a calculated one, made by putting other elements into a structure from the Materials Project or the Crystallography Open Database and relaxing it with the learned potential PET-OMat"}, "ground_state": {"method": "r²SCAN", "program": "dft", "energy_above_hull_meV_per_atom": 0, "magnetic_order": "none"}, "notes_on_the_results": {"notes": ["ε∞ is 7.75 and ε₀ is 18.9, and 1/ε∞ − 1/ε₀, as a mean over directions, is 0.0758. The longitudinal polar modes that screen most lie between 18 and 33 meV.", "Electrons, at the zone-boundary point k = (0, 1, 0): the conductivity mass is 0.73, and α uses ⟨√m⟩² = 0.80. Summed over the polar modes, α is 1.53, and with a mean phonon of 27 meV the length √(ħ/2mω) is 13.2 Å. The polaron is bound by 42.7 meV, and its mass is 1.0.", "Holes, at Γ: the conductivity mass is 0.49, and α uses ⟨√m⟩² = 0.60. Summed over the polar modes, α is 1.33, and with a mean phonon of 27 meV the length √(ħ/2mω) is 15.3 Å. The polaron is bound by 36.9 meV, and its mass is 0.67. With the band's anisotropy, the coupling is taken to add to the polaron's mass as α = 1.69 would in a round band. By direction and band, the masses run from about 0.21 to 1.4 or more, so one mass stands for them only roughly.", "With so narrow a calculated gap, ε∞ and a light band's mass can be far off, and the polarons' values with them."]}, "run_times": {"this_property": ["r²SCAN DFPT Γ-point phonons, permittivity and Born charges with their ground state (12 atoms, 96 k-points, further k-points of its own for the field's response): 2.1 min on 16 vCPUs (AMD EPYC).", "r²SCAN single point with band energies, 2 runs (12 atoms, 96 k-points, bands at 56 k-points): 12 to 14 s each on 16 vCPUs (AMD EPYC).", "Together these used 40 vCPU-minutes."]}}